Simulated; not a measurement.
{"formula": "CaLaAl3O7", "space_group": "Cmm2", "property": "elastic stiffness", "method": {"name": "r²SCAN, from the stresses under strains of about 1% with the atoms relaxed, at 0 K", "program": "dft", "known_error": "In our tests of r²SCAN on semiconductors and insulators without moments, the bulk modulus was typically 6% from the measured one (167 crystals), and the shear modulus 4%, mostly too high (57)."}, "notes": ["The constants are the independent ones, in Voigt's notation, with x along a and y in the plane of a and b.", "The first three moduli are a polycrystal's, as Hill's means of Reuss's and Voigt's bounds, and they give the sound speeds and the Debye temperature. The hydrostatic bulk modulus is a single crystal's, in the limit of zero pressure. The minimum conductivity is Cahill's estimate of what vibrations alone would carry in the same solid fully disordered, at high temperature, and isn't the crystal's.", "An elastically stable crystal can still have unstable vibrations.", "The remaining notes are on the crystal's structure and ground state.", "The gap in r²SCAN is typically 20 to 30% too narrow, by our tests."], "values": {"bulk_modulus_GPa": 120, "shear_modulus_GPa": 58.8, "young_modulus_GPa": 152, "poisson_ratio": 0.29, "elastically_stable": true, "elastic_constants_GPa": {"C11": 215, "C12": 69.0, "C13": 63.9, "C22": 246, "C23": 78.9, "C33": 200, "C44": 47.2, "C55": 45.2, "C66": 59.1}, "density_g_per_cm3": 3.94, "hydrostatic_bulk_modulus_GPa": 119, "bulk_modulus_bounds_GPa": [119, 121], "shear_modulus_bounds_GPa": [57.3, 60.3], "universal_anisotropy_index": 0.26, "bulk_over_shear_modulus": 2.04, "young_moduli_along_x_y_z_GPa": [185, 205, 166], "linear_compressibilities_along_x_y_z_per_TPa": [3.01, 2.2, 3.16], "longitudinal_sound_speed_km_per_s": 7.09, "transverse_sound_speed_km_per_s": 3.86, "mean_sound_speed_km_per_s": 4.31, "debye_temperature_K": 545, "minimum_lattice_thermal_conductivity_W_per_m_K": 1.5}, "structure": {"cell": {"a": 10.894, "b": 11.169, "c": 5.151}, "sites": [["Ca", "4d", 0.1588, 0, 0], ["La", "4e", 0, 0.3353, 0.0237], ["Al", "4c", 0.25, 0.25, 0.5251], ["Al", "4d", 0.3523, 0, 0.5559], ["Al", "4e", 0, 0.1396, 0.4767], ["O", "2a", 0, 0, 0.3288], ["O", "2b", 0, 0.5, 0.6917], ["O", "4d", 0.3586, 0, 0.2191], ["O", "4e", 0, 0.1406, 0.813], ["O", "8f", 0.1238, 0.2151, 0.3284], ["O", "8f", 0.2126, 0.3755, 0.7154]], "relaxed_in": "r²SCAN", "starting_structure": "a calculated one from the Alexandria database"}, "ground_state": {"method": "r²SCAN", "program": "dft", "energy_above_hull_meV_per_atom": 13, "magnetic_order": "none"}, "run_times": {"this_property": ["r²SCAN relaxation in a fixed cell for the elastic constants, 7 runs (24 atoms, 54 k-points): from 11 s (2 steps) to 27 s (6 steps) on 16 vCPUs (AMD EPYC), summing to 2.6 min."]}}